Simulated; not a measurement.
{"formula": "La2Pt4GeSb3", "space_group": "P-4m2", "property": "electric field gradients and quadrupole couplings", "method": {"name": "r²SCAN", "program": "dft", "known_error": "These runs use's own PAW data, which differ from the ground state's."}, "notes": ["The gradients are for atoms at rest. Vzz is the tensor's principal value of largest size. A coupling is the size of eQVzz/h, for the isotope's tabulated quadrupole moment Q (Stone, IAEA, INDC(NDS)-0833, 2021). A site's number counts its element's sites in the structure's order.", "Spin–orbit coupling is left out, which can move the gradients at and beside Pt and Sb. In our tests it moved some heavy elements' by next to nothing, and Bi's in Bi₂Se₃ by over half."], "caution": "Some of these results are doubtful; see the notes after them.", "values": {"sites": {"La": {"Vzz_1e21_V_per_m2": -0.8, "asymmetry": 0.16, "isotope": "139La", "quadrupole_coupling_size_MHz": 3.98, "highest_NQR_line_MHz": 0.851}, "Pt1": {"Vzz_1e21_V_per_m2": -11.0, "asymmetry": 0.0, "Vzz_axis": "along c"}, "Pt2": {"Vzz_1e21_V_per_m2": -11.2, "asymmetry": 0.0, "Vzz_axis": "along c"}, "Pt3": {"Vzz_1e21_V_per_m2": -3.52, "asymmetry": 0.74, "Vzz_axis": "along c (towards a neighbouring Sb)"}, "Ge": {"Vzz_1e21_V_per_m2": -7.51, "asymmetry": 0.0, "isotope": "73Ge", "quadrupole_coupling_size_MHz": 35.6, "highest_NQR_line_MHz": 5.93}, "Sb1": {"Vzz_1e21_V_per_m2": -10.9, "asymmetry": 0.0, "isotope": "121Sb", "quadrupole_coupling_size_MHz": 144, "highest_NQR_line_MHz": 43.1}, "Sb2": {"Vzz_1e21_V_per_m2": 1.35, "asymmetry": 0.81, "isotope": "121Sb", "quadrupole_coupling_size_MHz": 17.7, "highest_NQR_line_MHz": 4.83}}}, "structure": {"cell": {"a": 4.614, "c": 10.378}, "sites": [["La", "2g", 0, 0.5, 0.2484], ["Pt", "1a", 0, 0, 0], ["Pt", "1b", 0.5, 0.5, 0], ["Pt", "2g", 0, 0.5, 0.6169], ["Ge", "1c", 0.5, 0.5, 0.5], ["Sb", "1d", 0, 0, 0.5], ["Sb", "2g", 0, 0.5, 0.8685]], "relaxed_in": "r²SCAN", "starting_structure": "a calculated one from the Alexandria database"}, "ground_state": {"method": "r²SCAN", "program": "dft", "energy_above_hull_meV_per_atom": 30, "magnetic_order": "none"}, "notes_on_the_results": {"notes": ["By Löwdin's projections in the DFT code, Pt1's d orbitals hold 9.13 electrons, and dxy + dx²−y² − (dxz + dyz)/2 − dz² is +0.05, with z along the axis of Vzz; Pt2's d orbitals hold 9.14 electrons, and dxy + dx²−y² − (dxz + dyz)/2 − dz² is +0.04, with z along the axis of Vzz; Pt3's d orbitals hold 9.02 electrons, and dxy + dx²−y² − (dxz + dyz)/2 − dz² is −0.04, with z along the axis of Vzz. These counts move charge from anions to cations, so they compare only between sites with like neighbours, and to about 0.03 electron. A positive imbalance makes Vzz more positive, but uneven p orbitals, which aren't counted, often outweigh it.", "The gradient at Pt1, Pt2 and Pt3 is what is left of large parts that cancel.", "At La, Ge, Sb1 and Sb2, a coarser mesh of k-points may change the gradient by up to a quarter, or by 0.04 × 10²¹ V/m² where it is small.", "We haven't compared a gradient at Pt1, Pt2 and Pt3 with measurement, so the known error doesn't cover it.", "Where the asymmetry is near 1, Vzz's sign and axis say little."]}, "run_times": {"this_property": ["r²SCAN single point with electric field gradients (10 atoms, 1,800 k-points): 6.4 min on 4 vCPUs (Intel Xeon).", "r²SCAN single point with electric field gradients on a coarser k-mesh as a check (10 atoms, 800 k-points): 99 s on 4 vCPUs (Intel Xeon).", "r²SCAN single point (10 atoms, 384 k-points): 53 s on 4 vCPUs (AMD EPYC).", "Together these used 36 vCPU-minutes."]}}